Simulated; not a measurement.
{"formula": "CeZnPO", "space_group": "R-3m", "property": "lattice thermal conductivity", "of": {"temperature_K": 600}, "method": {"name": "the phonons' Boltzmann equation with three-phonon, four-phonon and isotope scattering but none by spins, and wave-like tunnelling between branches, on forces from r²SCAN", "program": "The DFT code, phono3py 4.13 and FourPhonon 1.3, with our own scripts for the force constants", "known_error": "In our test of r²SCAN near 300 K on 7 crystals with such strongly damped phonons, it was typically a factor of 1.4 from the measured value, and mostly too low. None of those was a metal or a magnet, or held hydrogen."}, "notes": ["The crystal is taken as perfectly ordered, and any mixing of its elements on one kind of site, as in a solid solution, would usually lower the conductivity, and greatly if their masses differ widely.", "The conductivity is a mean over directions, for the perfect lattice as it is at 0 K, whether or not that survives to this temperature.", "The force constants were fitted to the forces in 54 randomly displaced supercells, with Born charges found by perturbation theory with PBEsol+U, on the crystal as relaxed in that, with a U of 4 eV on Ce.", "The forces are those of the antiferromagnetic state that was calculated, at 0 K. Heat that the spins carry is left out, and so is their scattering of phonons. That scattering would lower the lattice's part, above all where the spins are disordered. In our test at 300 K, MnF₂, MnO and MnTe, and NiO and Fe₂O₃ with a U, came out at 0.7 to 1.4 times their measured conductivities, but Cr₂O₃ at 3.4 times.", "The strongest bonds set the cubic forces' share, which says little of a loosely held atom.", "The carriers' medians are weighted by the heat that each mode carries, and that of the free path needn't be the product of the other two. These medians follow whichever modes still carry the heat, so more scattering can raise them.", "Branches are counted from the lowest at each wavevector.", "The phonons' mesh has 1,521 wavevectors, and a listed mode's share of the heat is that of all its equivalent wavevectors together. The modes nearest Γ also stand for the longer waves that the mesh misses, so their shares, and those of the lowest frequencies, depend on the mesh.", "Tunnelling between branches is in the conductivity, and is left out of the shares of the heat and of the medians.", "The heat capacity and the diffusivity too are the vibrations' alone.", "Wavevectors q are in the reciprocal axes of the conventional cell.", "The remaining notes are on the crystal's structure and ground state.", "r²SCAN leaves the 4f electron of trivalent Ce at the Fermi level, which can make an insulator a metal. A partly filled 4f shell has several states in r²SCAN, and a calculation can end in one that is up to 0.1 eV per atom above the lowest.", "Beside the open 4f shell of trivalent Ce, Eu or Yb, the gap in r²SCAN usually opens at the 4f levels, and was 4 to 8 times too narrow in our tests on five oxides.", "r²SCAN can choose the wrong magnetic order, or give one to a crystal that really has none."], "caution": "Some of these results are doubtful; see the notes after them.", "values": {"conductivity_W_per_m_K": 3.6, "conductivity_by_axis_W_per_m_K": {"a": 4.1, "b": 4.1, "c": 2.7}, "isotopically_pure_conductivity_W_per_m_K": 3.7, "conductivity_in_100_nm_grains_W_per_m_K": 2.5, "conductivity_by_axis_within_one_100_nm_grain_W_per_m_K": {"a": 2.9, "b": 2.9, "c": 1.6}, "frequency_below_which_heat_is_carried_in_100_nm_grains_cm-1": {"50%": 71, "90%": 129}, "percent_of_heat_by_the_lowest_three_branches_in_100_nm_grains": 69, "lattice_thermal_diffusivity_mm2_per_s": 1.6, "isochoric_heat_capacity_MJ_per_m3_K": 2.25, "heat_carriers": {"median_free_path_nm": 30, "median_speed_km_per_s": 2.7, "median_lifetime_ps": 11, "percent_of_heat_capacity_that_carries_half_the_heat": 0.65}, "frequency_below_which_heat_is_carried_cm-1": {"50%": 48, "90%": 114}, "percent_of_heat_by_frequency_cm-1": {"0 to 20": 6, "20 to 40": 25, "40 to 60": 27, "60 to 80": 14, "80 to 100": 14, "100 to 120": 6, "120 to 140": 3, "over 140": 5}, "percent_of_heat_by_branch": {"1": 29, "2": 24, "3": 26, "4": 3, "5": 5, "6": 2, "7 to 24": 12}, "modes_that_carry_the_most_heat": [{"branch": 3, "at": "q = (1/13, 0, 0)", "equivalent_wavevectors": 6, "frequency_cm-1": 41, "speed_km_per_s": 5.3, "lifetime_ps": 24, "percent_of_heat": 4.9}, {"branch": 3, "at": "q = (0, 1/13, 1/3)", "equivalent_wavevectors": 6, "frequency_cm-1": 43, "speed_km_per_s": 5.2, "lifetime_ps": 26, "percent_of_heat": 4.2}, {"branch": 3, "at": "q = (0, 0, 1/3)", "equivalent_wavevectors": 2, "frequency_cm-1": 18, "speed_km_per_s": 5.2, "lifetime_ps": 150, "percent_of_heat": 3.8}, {"branch": 2, "at": "q = (1/13, 0, 1/3)", "equivalent_wavevectors": 6, "frequency_cm-1": 24, "speed_km_per_s": 2.8, "lifetime_ps": 58, "percent_of_heat": 2.8}, {"branch": 2, "at": "q = (1/13, 0, 0)", "equivalent_wavevectors": 6, "frequency_cm-1": 23, "speed_km_per_s": 2.9, "lifetime_ps": 45, "percent_of_heat": 2.8}, {"branch": 1, "at": "q = (1/13, 0, 0)", "equivalent_wavevectors": 6, "frequency_cm-1": 22, "speed_km_per_s": 3.0, "lifetime_ps": 42, "percent_of_heat": 2.8}, {"branch": 3, "at": "q = (1/13, 0, 1/3)", "equivalent_wavevectors": 6, "frequency_cm-1": 44, "speed_km_per_s": 5.1, "lifetime_ps": 16, "percent_of_heat": 2.5}, {"branch": 1, "at": "q = (1/13, 0, 1/3)", "equivalent_wavevectors": 6, "frequency_cm-1": 24, "speed_km_per_s": 2.9, "lifetime_ps": 48, "percent_of_heat": 2.4}], "heat_capacity_weighted_anharmonic_linewidth_percent_of_frequency": 5.4, "cubic_forces_at_classical_thermal_displacements_percent_of_harmonic": 26, "four_phonon_percent_of_heat_carrying_phonons_scattering": 10, "tunnelling_percent_of_conductivity": 6}, "structure": {"cell": {"a": 3.99, "c": 31.245}, "sites": [["Ce", "6c", 0, 0, 0.1185], ["Zn", "6c", 0, 0, 0.304], ["P", "6c", 0, 0, 0.3849], ["O", "6c", 0, 0, 0.1949]], "relaxed_in": "r²SCAN", "starting_structure": "a calculated one from the Materials Project"}, "ground_state": {"method": "r²SCAN", "program": "dft", "energy_above_hull_meV_per_atom": 0, "magnetic_order": "antiferromagnetic"}, "notes_on_the_results": {"notes": ["The conductivity would be 11% higher without four-phonon scattering, and 1% lower in the relaxation-time approximation.", "Our own correction for the longest sound waves, which phono3py's mesh samples poorly, gives 10% of the conductivity.", "The grains' walls are taken to scatter every phonon. The conductivity in grains includes 0.22 W/(m K) of tunnelling, which was calculated again with the walls' scattering added to the modes' widths. The values by axis within one grain include tunnelling.", "Tunnelling isn't calculated again for the mean values without four-phonon scattering and with one isotope of each element, but is held at 0.22 W/(m K).", "By the fitted force constants, the lowest optical mode at Γ is 75 cm⁻¹, moving the atoms mostly perpendicular to c, with 49% of its kinetic energy on Zn, 30% on Ce and 20% on P; and the lowest mode of the waves that double the cell, at q = (0, 0, 3/2), is 36 cm⁻¹, moving the atoms mostly perpendicular to c, with 72% of its kinetic energy on Ce and 13% on Zn. Under 40 cm⁻¹ the fit can be off by tens of cm⁻¹, and can hide a weak instability. A mode can be low because its atoms are heavy, so these shares needn't show which atom is held most loosely.", "At 600 K its phonons are strongly damped. Heat then also shifts their frequencies, which is left out, and can change the value by a third or more.", "The fitted force constants give no imaginary phonon.", "Its harmonic spectrum, by frozen waves, isn't settled, since shifts of the atoms by about 0.003 Å changed the energy or the moments by more than harmonic forces allow. So its stability isn't known, and the same may have spoilt the numbers here."]}, "run_times": {"this_property": ["Drawing of randomly displaced supercells: 1 s on 4 vCPUs (AMD EPYC).", "r²SCAN single point, 58 runs (spin-polarised): from 51 s (48 atoms, 9 k-points) to 9.0 min (80 atoms, 24 k-points) on 16 vCPUs (AMD EPYC), summing to 1.9 h.", "PBEsol+U single point, 5 runs (16 atoms, spin-polarised): from 13 s (25 k-points, light settings) to 46 s (169 k-points) on 4 vCPUs (AMD EPYC), summing to 1.9 min.", "PBEsol+U search for the lowest filling of the orbitals, 2 runs (16 atoms, 16 k-points, spin-polarised, light settings): 11 s to 4.5 min each on 4 vCPUs (AMD EPYC).", "PBEsol+U relaxation (16 atoms, 49 k-points, spin-polarised, 7 steps): 90 s on 4 vCPUs (AMD EPYC).", "PBEsol+U single point with band energies (16 atoms, 169 k-points, bands at 41 k-points, spin-polarised): 19 s on 16 vCPUs (AMD EPYC).", "PBEsol+U single point with band energies, 2 runs (16 atoms, 169 k-points, spin-polarised): 27 s (bands at 6 k-points) and 41 s (bands at 14 k-points) on 4 vCPUs (AMD EPYC).", "PBEsol+U DFPT permittivity and Born charges with their ground state (16 atoms, 100 k-points, 240-point k-mesh for the field's response in a reduced basis, spin-polarised): 6.1 min on 32 vCPUs (AMD EPYC).", "phono3py and FourPhonon, phonon Boltzmann transport with three-phonon scattering and randomly sampled four-phonon processes, after a fit of force constants to given forces (8 atoms, 1,521 three-phonon q-points): 2.8 min on 16 vCPUs (Intel Xeon).", "Together these used 36 vCPU-hours."]}}